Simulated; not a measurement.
{"subject": "Segregation of W in place of Al to the coincidence interface of RuAl(110) with Ta-terminated WC-type TaN(0001)", "series": ["Guests in place of Al at the coincidence interface of RuAl(110) with Ta-terminated WC-type TaN(0001), in which the guest changes", "W in place of Al at the interfaces of RuAl (CsCl type), in which the other material or the faces that meet changes"], "method": "Plane-wave PAW r²SCAN, at a cutoff of 510 eV, with no spin–orbit coupling, zero-point energy or entropy. The periodic cell has 284 sites and one guest for every 1.51 nm² of the interface, 10.3 Å from its images. Its size is fixed, and its second interface, whose atoms are held, is 13.0 Å away across the RuAl. The learned potential PET-MAD proposed forms at the interface from 56 starts. r²SCAN relaxed 7 of those forms, mostly the likeliest to be lowest. The perfect crystal, in a cell of 128 sites, was searched likewise. Throughout, the perfect crystal included, the guest replaces one Al atom. It may prefer another sort of site, which isn't compared here. A guest beside a vacancy wasn't tried, and a large one may lie lower there. Nor was it tried on the sites of the TaN or inside that, where it may lie lower. Relaxations ran to 0.015 eV/Å, looser than the program's default, on 3 k-points with a Gaussian smearing of 0.25 eV. Each energy is a single point on 18 k-points, at a smearing of 0.15 eV, with a search for lower electronic states, extrapolated to no smearing. In those the program solves a few k-points and interpolates to the rest, which isn't its default, and the search's trials take a coarser mesh. The other cells' meshes are about as dense. The other methods are such single points on r²SCAN's lowest structures, scaled to their own volume of RuAl: PBEsol (480 eV, lengths × 0.9975) and RPBE (480 eV, lengths × 1.0131). Neighbours are an element's atoms up to 1.25 times as far as its nearest. A segregation energy is a form's energy less that of the guest's lowest form in the perfect crystal, so a negative one means that the interface binds it. Whether the guest would dissolve or precipitate isn't tested.", "known_errors": "In our tests on 6 cases at interfaces, twice the area moved the lowest segregation energy by 0.04 eV on average (8% of the mean size, and at most 0.11 eV), and the change in the work of separation by 0.07 eV on average (8% of the mean size, and at most 0.18 eV). Harder searches on other potentials found a form over 0.05 eV lower, in the bulk or at the interface, in none of 20 random cases, and on the faces in 4 of 20. None of those tests had a compound wire or SiO2. ", "lab_check": "Too few measurements could be compared to pass or fail our segregation energies at interfaces. Against the only one, a loosely measured enthalpy at Al's interface with Al₂O₃, r²SCAN bound the guest too weakly, by 57% of the measured size.", "clean_interface": {"method": "r²SCAN", "surface_cells_of_wire_and_partner": [6, 10], "angle_between_their_shortest_lattice_vectors_deg": 24.7, "wire_strain_percent": 0, "partner_principal_strains_percent": [1.6, -0.5], "wire_thickness_A": 13.0, "partner_thickness_A": 11.1, "wire_atoms_in_a_full_layer": 24, "wire_atoms_added_at_the_interface": 0, "wires_outer_layers": [{"atoms": 24, "spacing_from_the_partners_first_layer_A": 2.37}], "pairs_across_the_interface": {"Al-N": {"shortest_A": 3.94}, "Al-Ta": {"shortest_A": 2.65, "within_3.49_A": {"pairs_per_nm2": 17.2, "mean_A": 2.93}}, "Ru-N": {"shortest_A": 3.7}, "Ru-Ta": {"shortest_A": 2.45, "within_3.79_A": {"pairs_per_nm2": 31.8, "mean_A": 3.04}}}, "work_of_separation_J_m2": 5.07, "work_of_parting_one_layer_within_the_wire_J_m2": 4.23, "found_by": "learned potentials' searches over translations and the number of the wire's formula units, with the lowest forms relaxed in r²SCAN. The orientation and termination were chosen, and the interface was kept sharp."}, "in_the_perfect_crystal": [{"form": "in place of Al", "r²SCAN": {"site_without_the_guest": {"neighbours": "8 Ru at a mean 2.58 Å and 6 Al at a mean 2.98 Å", "Voronoi_volume_A3": 13.3}, "guest_to_neighbours_A": {"Ru": [2.59, 2.59, 2.59, 2.59, 2.59, 2.59, 2.59, 2.59], "Al": [3.0, 3.0, 3.0, 3.0, 3.0, 3.0]}, "guest_Voronoi_volume_A3": 13.5, "largest_move_of_the_host_A": 0.03, "guest_Bader_charge_e": 0.91}}], "at_the_interface": [{"form": "in place of Al, 3.2 Å from the plane", "such_places_per_nm2": 1.32, "r²SCAN": {"site_without_the_guest": {"neighbours": "8 Ru at a mean 2.62 Å and 6 Al at a mean 2.97 Å", "Voronoi_volume_A3": 13.6}, "guest_to_neighbours_A": {"Ru": [2.57, 2.57, 2.57, 2.57, 2.59, 2.6, 2.72, 2.8], "Al": [2.91, 2.94, 2.98, 3.02, 3.03, 3.05]}, "guest_Voronoi_volume_A3": 13.7, "largest_move_of_the_host_A": 0.05, "guest_Bader_charge_e": 0.85, "segregation_energy_eV": 0.14}}, {"form": "in place of Al, 3.3 Å from the plane", "such_places_per_nm2": 1.32, "r²SCAN": {"site_without_the_guest": {"neighbours": "8 Ru at a mean 2.64 Å and 6 Al at a mean 2.96 Å", "Voronoi_volume_A3": 13.7}, "guest_to_neighbours_A": {"Ru": [2.56, 2.56, 2.57, 2.59, 2.59, 2.6, 2.81, 2.84], "Al": [2.9, 2.93, 2.96, 3.02, 3.03, 3.06]}, "guest_Voronoi_volume_A3": 13.8, "largest_move_of_the_host_A": 0.04, "guest_Bader_charge_e": 0.82, "segregation_energy_eV": 0.19}}, {"form": "in place of Al, 3.3 Å from the plane (the tightest site)", "such_places_per_nm2": 1.32, "r²SCAN": {"site_without_the_guest": {"neighbours": "8 Ru at a mean 2.62 Å and 6 Al at a mean 2.96 Å", "Voronoi_volume_A3": 13.5}, "guest_to_neighbours_A": {"Ru": [2.53, 2.54, 2.56, 2.58, 2.59, 2.63, 2.76, 2.76], "Al": [2.9, 2.97, 2.97, 2.98, 3.01, 3.01]}, "guest_Voronoi_volume_A3": 13.6, "largest_move_of_the_host_A": 0.05, "guest_Bader_charge_e": 0.86, "segregation_energy_eV": 0.39}}, {"form": "in place of Al, 3.3 Å from the plane", "such_places_per_nm2": 1.32, "r²SCAN": {"site_without_the_guest": {"neighbours": "8 Ru at a mean 2.62 Å and 6 Al at a mean 2.95 Å", "Voronoi_volume_A3": 13.5}, "guest_to_neighbours_A": {"Ru": [2.53, 2.54, 2.57, 2.57, 2.6, 2.62, 2.75, 2.79], "Al": [2.89, 2.96, 2.97, 2.99, 2.99, 3.03]}, "guest_Voronoi_volume_A3": 13.6, "largest_move_of_the_host_A": 0.05, "guest_Bader_charge_e": 0.85, "segregation_energy_eV": 0.42}}, {"form": "in place of Al, 3.4 Å from the plane", "such_places_per_nm2": 1.32, "r²SCAN": {"site_without_the_guest": {"neighbours": "8 Ru at a mean 2.61 Å and 6 Al at a mean 2.98 Å", "Voronoi_volume_A3": 13.5}, "guest_to_neighbours_A": {"Ru": [2.51, 2.54, 2.56, 2.57, 2.61, 2.62, 2.68, 2.83], "Al": [2.88, 2.94, 2.97, 3.0, 3.05, 3.14]}, "guest_Voronoi_volume_A3": 13.6, "largest_move_of_the_host_A": 0.04, "guest_Bader_charge_e": 0.85, "segregation_energy_eV": 0.45}}, {"form": "in place of Al, 3.4 Å from the plane", "such_places_per_nm2": 1.32, "r²SCAN": {"site_without_the_guest": {"neighbours": "8 Ru at a mean 2.61 Å and 6 Al at a mean 2.97 Å", "Voronoi_volume_A3": 13.5}, "guest_to_neighbours_A": {"Ru": [2.5, 2.54, 2.56, 2.6, 2.61, 2.62, 2.66, 2.81], "Al": [2.88, 2.95, 2.97, 2.99, 3.04, 3.1]}, "guest_Voronoi_volume_A3": 13.6, "largest_move_of_the_host_A": 0.04, "guest_Bader_charge_e": 0.86, "segregation_energy_eV": 0.47}}, {"form": "in place of Al, 1.3 Å from the plane (the roomiest site)", "such_places_per_nm2": 1.32, "r²SCAN": {"site_without_the_guest": {"neighbours": "6 Ru at a mean 2.59 Å, 4 Ta at a mean 3.21 Å and 4 Al at a mean 2.99 Å", "Voronoi_volume_A3": 14.7}, "guest_to_neighbours_A": {"Ru": [2.53, 2.54, 2.57, 2.59, 2.64, 2.68], "Ta": [2.85, 2.87, 3.48, 3.52], "Al": [2.95, 2.96, 3.08, 3.13]}, "guest_Voronoi_volume_A3": 14.8, "largest_move_of_the_host_A": 0.06, "guest_Bader_charge_e": 0.53, "segregation_energy_eV": 0.67}}], "lowest_form": {"segregation_energy_eV": {"r²SCAN": 0.14, "PBEsol": 0.11, "RPBE": 0.11}, "agreement": "The methods agree on the sign. In r²SCAN, PBEsol and RPBE the guest prefers the bulk. They span 0.03 eV, or 21% of the largest."}, "cohesion": {"method": "The cell is parted between its two materials by 13 Å of vacuum, with a dipole correction, and relaxed. The change in the work of separation is the guest's energy on the faces less that in its lowest form at the interface (Rice and Wang's measure), so a positive one strengthens it and a negative one embrittles it. This is ideal brittle parting, with no plasticity, and it matters only as far as the guest gathers there. r²SCAN relaxed 2 of the potential's forms on the faces. The two materials stay joined at the cell's second interface.", "lab_check": "This sort missed its lab check, of the sign of a guest's effect on adhesion. With the guest in the lowest form that counted on either face, r²SCAN (in some cases r²SCAN+rVV10) had the right sign in 12 of 13 cases where it lowers a measured adhesion, and in 6 of 11 where it raises one (3 of 11 before we found values on oxides' faces unsound, and stopped counting them). With the guest kept on the wire's face those were 9 of 13 and 9 of 11. Most of the measurements are loose, and a bare face can be far more reactive than a real one.", "doubts": ["Some of these results are doubtful; see the notes after them."], "with_the_guest_on_the_face_of_the_wire": {"form": "in place of Al, 2.0 Å beneath the outermost plane of the face of RuAl", "r²SCAN": {"site_without_the_guest": {"neighbours": "8 Ru at a mean 2.58 Å and 6 Al at a mean 2.98 Å", "Voronoi_volume_A3": 13.2}, "guest_to_neighbours_A": {"Ru": [2.55, 2.55, 2.59, 2.59, 2.6, 2.6, 2.62, 2.63], "Al": [2.95, 2.96, 3.0, 3.01, 3.04, 3.05]}, "guest_Voronoi_volume_A3": 13.4, "largest_move_of_the_host_A": 0.07, "guest_Bader_charge_e": 0.96, "change_in_work_function_eV": -0.01, "segregation_energy_eV": -0.12}, "change_in_work_of_separation_eV_per_guest": {"r²SCAN": -0.26, "PBEsol": -0.23, "RPBE": -0.22}, "at_this_coverage": {"r²SCAN": {"J_m2": -0.03, "percent_of_the_clean_work": -0.5}}, "agreement": "The methods agree on the sign. In r²SCAN, PBEsol and RPBE it lowers the work of this parting, which may not be the easiest. They span 0.04 eV, or 15% of the largest."}, "with_the_guest_on_the_face_of_the_other_material": "No form there counted, so there's no value, though that parting may be the easier one.", "notes_on_the_results": {"doubts": ["In r²SCAN, on the faces, the program questioned a state or an energy (lower_energy_magnetic_state).", "In r²SCAN, on the faces, the cell without the guest is magnetic, which may be an artefact.", "The clean RuAl parts more easily within itself, so this isn't where the joint would break, and its own atoms may also gain by staying on the other face."]}}, "structure": {"about": "The lowest form at the interface, relaxed in r²SCAN, in Å, from the guest outwards. The interface is normal to z.", "cell": [[5.965, 8.436, 0.0], [-11.931, 8.436, 0.0], [0.605, -0.431, 24.019]], "atoms": "W 0.00 0.00 0.00; Ru -1.53 2.06 0.04; Ru 1.49 -0.03 -2.10; Ru -1.50 -0.03 -2.09; Ru 1.50 2.09 0.03; Ru -1.47 -2.13 0.04; Ru 1.49 -2.13 -0.02; Ru -1.43 -0.05 2.32; Ru 1.73 0.06 2.20; Al 0.13 -2.01 2.09; Al 0.01 2.10 2.07; Al -0.02 2.09 -2.12; Al -3.02 -0.08 0.05; Al 0.00 -2.15 -2.14; Al 3.05 -0.03 -0.04; Al 3.04 -2.13 1.84; Al -0.02 4.15 0.05; Al -3.12 1.88 2.10; Al -2.98 -2.13 2.06; Al 0.00 -0.03 -4.21; Al 2.99 2.08 -2.14; Al -3.01 2.06 -2.16; Al -3.01 -2.15 -2.10; Al 0.06 -4.26 -0.04; Al 2.99 -2.15 -2.15; Al 3.11 2.21 2.07; Ta 0.98 -0.31 4.52; Ru -1.25 -4.14 2.21; Ru 1.49 4.17 -2.07; Ru -1.51 4.16 -2.10; Ru -4.48 2.01 -0.03; Ru 4.46 2.10 -0.03; Ta -1.32 1.48 4.51; Ru 1.49 2.07 -4.22; Ru -1.50 -4.24 -2.07; Ru -1.50 -2.13 -4.22; Ru 4.48 -0.04 -2.12; Ru -1.50 2.07 -4.25; Ru -1.78 4.06 2.22; Ru -4.49 -0.06 -2.12; Ru 1.49 -2.15 -4.24; Ru 1.51 -4.25 -2.11; Ru -4.50 -2.17 0.05; Ru 4.51 -2.17 -0.07; Ru 1.55 4.16 2.34; Ta -1.62 -1.57 4.51; Ru 1.58 -4.24 2.28; Ru 4.55 -0.01 2.29; Al 2.99 -0.04 -4.20; Al -2.97 -4.22 0.06; Al -3.08 4.17 -0.05; Al -3.02 -0.03 -4.23; Al 3.01 -4.26 -0.01; Ru -4.76 -0.15 2.23; Ta 1.37 2.65 4.51; Ta 0.71 -3.31 4.51; Ta 3.70 0.92 4.52; Al -0.01 4.18 -4.20; Al -0.02 -4.25 -4.16; Ta -3.89 0.23 4.51; Ta 3.46 -1.96 4.46; Al 5.97 -0.01 -0.01; N -0.65 -0.13 5.99; Al -6.04 -0.08 -0.06; Ta -0.91 4.45 4.51; Ru -1.51 6.23 -0.03; N 2.04 1.11 5.98; Al -0.13 6.09 2.09; N 1.75 -1.83 5.95; Ru 1.53 -0.04 -6.30; Ru -4.49 4.15 -2.15; Ru -1.50 -0.01 -6.32; Ru 4.47 2.07 -4.24; Ru 4.45 -2.17 -4.27; Ru -4.48 -2.15 -4.25; Ru -4.48 2.06 -4.29; Ru 4.47 -4.28 -2.14; Ru 4.46 -4.24 2.28; Ru 1.53 -6.38 -0.07; Ru -4.61 4.09 2.29; Al 0.04 -6.34 1.83; Ta -3.58 3.19 4.52; Al -0.01 6.27 -2.15; Al 2.98 4.19 -4.19; Al -6.05 2.02 1.81; N -0.29 2.85 5.99; Al 0.05 2.08 -6.31; Al 5.96 -2.16 2.04; Al 5.96 2.08 -2.14; Al -2.99 4.16 -4.27; Al -5.97 2.04 -2.17; Al 0.00 -2.12 -6.34; Ta -2.01 -4.52 4.51; Al 5.95 -2.17 -2.21; Al 2.97 -4.28 -4.24; Ta -4.30 -2.73 4.51; N -0.95 -3.11 5.98; N -2.96 1.61 6.01; N -3.28 -1.37 5.99; Al -3.07 6.24 1.81; Al -5.99 4.12 -0.03; Al -2.99 6.26 -2.17; Al -2.93 -2.13 -6.31; Al 5.95 -0.07 -4.24; Al 2.99 2.10 -6.35; Al 2.98 -6.38 2.04; Ta 3.18 -4.87 4.48; Al -5.97 -0.05 -4.27; Al 2.95 -2.20 -6.37; Al -2.97 2.10 -6.41; Al 2.97 -6.39 -2.21; N 4.45 -0.55 5.95; Ta 1.07 -0.28 7.40; N 2.33 4.09 5.98; Ta 0.48 -6.18 4.45; Ta 6.16 -0.65 4.48; Ta -1.30 1.44 7.40; Ru 7.38 -2.16 -0.08; Ru 4.40 -0.05 -6.32; Ta -1.61 -1.53 7.40; Ru -1.45 -4.26 -6.29; Ru 1.49 4.21 -6.32; Ru 7.45 -0.06 -2.14; Ru -1.50 6.28 -4.29; Ru 1.42 -4.27 -6.31; N 1.47 -4.77 5.95; Ru 4.41 -6.40 -0.08; Ru -7.47 -0.07 -2.15; Ru -1.47 4.20 -6.38; Ru 7.44 -0.02 2.28; Ru -4.46 -0.02 -6.39; Ru 1.46 -6.39 -4.27; Ru -7.59 -0.14 2.29; N -2.64 4.56 5.96; Ta -6.32 1.90 4.45; N 4.74 2.39 5.95; Ta 1.38 2.68 7.40; Ta -6.56 -1.03 4.52; N 4.17 -3.49 5.94; Ta 0.77 -3.22 7.39; Al 0.03 0.00 -8.19; N -5.62 0.34 5.96; Ta 5.92 -3.63 4.48; Ta -3.33 6.12 4.45; Ta 3.76 1.00 7.39; Ta 3.46 -1.95 7.36; N 0.02 5.83 6.01; Ta -3.97 0.19 7.39; Al -5.98 4.16 -4.25; N -5.33 3.30 5.95; Ta -0.99 4.41 7.39; Ru -4.48 6.26 -4.29; Ta -3.67 3.15 7.39; Ru -7.46 2.04 -4.29; N -0.61 -0.13 8.84; Ta -1.91 -4.49 7.40; Al -3.00 8.34 -0.03; Ru -4.51 4.16 -6.42; Ru 4.46 -4.32 -6.37; Al -2.86 0.11 -8.42; Al 5.89 -2.18 -6.34; Ru -1.25 2.18 -8.57; Al 2.97 -0.04 -8.42; Al 5.93 2.02 -6.37; Ta -4.28 -2.78 7.40; Al -5.95 -2.12 -6.41; Ru -1.41 -2.12 -8.65; Al -5.98 2.03 -6.43; Ru 1.47 -2.12 -8.66; Ru 1.58 2.10 -8.65; N 2.07 1.13 8.84; N 1.78 -1.81 8.83; N -0.31 2.84 8.84; N 7.16 0.72 5.94; N 6.87 -2.20 5.94; Ta 3.18 -4.89 7.37; N -0.91 -3.09 8.84; Al -0.01 -4.26 -8.42; N -2.99 1.58 8.83; Al -3.00 6.25 -6.43; Al 2.91 -6.40 -6.34; Al 0.13 4.33 -8.42; Ta 2.94 -7.85 4.48; N -3.29 -1.38 8.84; N 3.89 -6.42 5.94; Ta 0.48 -6.17 7.36; Ta 6.16 -0.67 7.37; Al -2.95 -4.22 -8.19; Al 2.89 -4.31 -8.20; Ru -4.23 -2.04 -8.57; Ru 7.44 -0.10 -6.37; Al -2.97 4.19 -8.41; Al -2.99 8.37 -4.25; Ru -7.49 -0.06 -6.42; N -2.35 7.52 5.95; Ta -6.35 1.89 7.36; N 4.47 -0.54 8.82; Ru 4.34 -2.24 -8.67; Ru 4.45 2.10 -8.66; Ru -4.41 2.06 -8.71; Ta -6.65 -1.07 7.39; N 2.37 4.09 8.84; Ta 5.87 -3.60 7.36; Al 5.87 -0.09 -8.20; N 1.49 -4.76 8.82; Ta -3.37 6.10 7.36; N -2.68 4.55 8.81; Al -5.95 -0.03 -8.41; N 4.76 2.41 8.83; N 4.17 -3.48 8.81; Ta 1.07 -0.27 10.30; Ta -1.31 1.42 10.28; N -5.66 0.33 8.81; Ta -1.61 -1.54 10.28; N 0.00 5.80 8.83; Ta 1.37 2.68 10.28; Ta 0.78 -3.21 10.28; N -5.37 3.28 8.80; Ta 0.47 0.15 -10.81; Ru -1.43 6.28 -8.71; Ru 1.35 -6.46 -8.67; Ta 3.77 1.00 10.28; Ta 3.48 -1.93 10.26; Ta -3.99 0.17 10.27; Ta 2.89 -7.82 7.36; Ta -2.27 -1.19 -10.86; Al -6.09 3.98 -8.47; Ta -2.02 1.81 -10.86; Ta 0.19 -2.76 -10.85; Ta -1.00 4.39 10.27; Ta 0.71 3.03 -10.86; Ta -3.68 3.14 10.25; Ta 2.93 -1.52 -10.87; N 7.15 0.74 8.81; N 6.87 -2.20 8.81; Ta -1.91 -4.49 10.30; Ta 3.18 1.46 -10.85; Ta -4.30 -2.80 10.28; N 3.89 -6.41 8.81; Ru -4.76 6.17 -8.62; N -0.63 -0.14 11.72; Ru -7.74 1.95 -8.62; Ta 3.19 -4.87 10.27; N -2.38 7.50 8.80; Ta -4.61 0.55 -10.86; Ta -2.51 -4.07 -10.81; N 2.06 1.13 11.71; Ta 0.49 -6.15 10.26; Ta -1.63 4.77 -10.86; N 1.79 -1.82 11.71; Ta 6.17 -0.65 10.27; Ta 2.62 -4.42 -10.84; N -0.35 2.80 11.69; N -0.92 -3.09 11.71; N -3.04 1.57 11.68; Al -3.11 8.20 -8.47; Ta -5.00 -2.41 -10.86; Ta -6.35 1.89 10.24; Ta 5.60 -0.20 -10.84; N -3.33 -1.42 11.69; Ta -4.31 3.62 -10.88; Ta -6.66 -1.08 10.25; Ta -0.05 -5.73 -10.87; Ta 5.87 -3.60 10.24; Ta -3.37 6.10 10.24; N 4.48 -0.52 11.69; Ta 5.36 -3.12 -10.91; N 2.35 4.08 11.72; N 1.50 -4.74 11.69; N -2.68 4.55 11.66; N 4.77 2.40 11.71; N 4.21 -3.45 11.68; N -5.66 0.33 11.66; N -0.05 5.79 11.68; Ta -6.89 2.36 -10.89; Ta -7.29 -0.60 -10.88; Ta 2.89 -7.82 10.24; N -5.35 3.31 11.63; Ta -3.90 6.58 -10.89; Ta 2.37 -7.34 -10.91; N 6.90 -2.18 11.67; N 7.19 0.77 11.68; N 3.92 -6.40 11.67; N -2.36 7.53 11.63"}, "run_times": ["relaxations with the learned potential PET-MAD, which propose the guest's sites, 3 runs (128 to 284 atoms): 54 to 285 s each on 16 vCPUs (AMD EPYC).", "r²SCAN relaxation, 2 runs (128 atoms): 128 to 148 s each on 8 vCPUs (AMD EPYC).", "r²SCAN single point, with a search for lower electronic states, in the DFT code, 3 runs (128 to 284 atoms): 37 to 447 s each on one H200.", "r²SCAN single point, with a search for lower electronic states, in the DFT code (128 atoms): 259 s on 16 vCPUs (AMD EPYC).", "PBEsol stresses of the perfect crystal, for its lattice, in the DFT code (2 atoms): 5 s on 16 vCPUs (AMD EPYC).", "PBEsol single point, with a search for lower electronic states, in the DFT code (128 atoms): 117 s on 16 vCPUs (Intel Xeon).", "PBEsol single point, with a search for lower electronic states, in the DFT code, 3 runs (128 to 284 atoms): 22 to 65 s each on one H200.", "RPBE stresses of the perfect crystal, for its lattice, in the DFT code (2 atoms): 5 s on 16 vCPUs (AMD EPYC).", "RPBE single point, with a search for lower electronic states, in the DFT code (128 atoms): 363 s on 16 vCPUs (Intel Xeon).", "RPBE single point, with a search for lower electronic states, in the DFT code, 3 runs (128 to 284 atoms): 24 to 105 s each on one H100.", "r²SCAN relaxation, 2 runs (284 atoms): 19 to 44 s each on one H200.", "r²SCAN relaxation, 8 runs (284 atoms): 461 to 835 s each on 16 vCPUs (AMD EPYC, AMD EPYC 9755).", "r²SCAN single point, with a search for lower electronic states, in the DFT code, 7 runs (284 atoms): 1,307 to 3,233 s each on 32 vCPUs (AMD EPYC, Intel Xeon).", "PBEsol single point, with a search for lower electronic states, in the DFT code, 2 runs (284 atoms): 49 to 71 s each on one H100.", "RPBE single point, with a search for lower electronic states, in the DFT code, 2 runs (284 atoms): 50 to 96 s each on one H200.", "r²SCAN relaxation, 3 runs (284 atoms): 31 to 38 s each on one H100.", "r²SCAN single point, with a search for lower electronic states, in the DFT code (284 atoms): 975 s on one H100."]}